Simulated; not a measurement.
{"material": "amorphous Zr₇₆Sc₂₄ oxide", "family": "amorphous high-κ oxides", "design": {"base": "Zr", "second": "Sc", "second_percent": 24, "third": null, "third_percent": 0, "fourth": null, "fourth_percent": 0, "nitrogen": 0}, "nominal_atomic_percent": {"O": 65.28, "Sc": 8.33, "Zr": 26.39}, "method": "One cell of this glass, which learned potentials quenched from the melt and DFT then relaxed. One cell's values scatter about the glass's. Springs kept the hot anions from pairing. So fast a quench leaves more disorder than a real glass has, and the composition may really crystallise or unmix. VASP then calculated the cells in r²SCAN+rVV10 at one k-point, without spin. A cell counts as relaxed if no force is over 0.15 eV/Å. A learned potential proposes how the ions follow a strain or a field, and directions in which it slides are pinned. That can leave one cell's modulus a fifth too high. The moduli are Voigt's averages, an upper bound. Neighbours are counted within 1.32 times the cation's usual distance to its three nearest anions, and their means are over the cations. The mean bond length averages each kind of bond's median. The formation energy is from the elements' crystals and molecules, whose runs had their own cutoff and k-meshes, with no correction. The electrons' responses are plain r²SCAN's. The spectrum is of independent electrons on a finer mesh, with the empty bands raised by HSE06's shift. Tauc's line is fitted where α is 30,000 to 200,000 per cm, and no gap is given where it ends well below the cells' lowest transitions. The index is at 633 nm, from ε∞ in a finite field, with that spectrum's dispersion.", "check_against_measurements": {"summary": "Against measurements on dense films and bulk glasses of oxides and oxynitrides, this method's mean error, and its root-mean-square error in a change, were: density 1% low and 5% (45 cases); Young's modulus 18% low and 21% (29 cases); index 1% high and 3% (34 cases); dielectric constant κ 3% low and 37% (76 cases); Tauc gap 13% low and 23% (31 cases, and 1 with no value). Over amorphous materials of all sorts, they were 1% high and 2% for 50 bond lengths, and 1% high and 13% for 53 coordination numbers. No formation energy or thermal conductivity was compared.", "properties": {"density": {"bar": "met", "least_change_taken_as_resolved": "12%"}, "Young's modulus": {"bar": "missed, with an error in a change of 21% (23% among films), against a bar of 11% and 64% for predicting no change", "least_change_taken_as_resolved": "26%"}, "refractive index": {"bar": "missed, with an error in a change of 4.1% among films, against a bar of 3.5% and 19% for predicting no change", "least_change_taken_as_resolved": "7%"}, "dielectric constant κ": {"bar": "missed, with an error in a change of 37% (45% among films), against a bar of 15% and 90% for predicting no change", "least_change_taken_as_resolved": "57%"}, "Tauc gap": {"bar": "missed, with an error in a change of 23%, against a bar of 9% and 39% for predicting no change", "least_change_taken_as_resolved": "26%"}, "mean bond length": {"bar": "missed, with an error in a change of 2.7% among films, against a bar of 2% and 22% for predicting no change", "least_change_taken_as_resolved": "4%"}, "mean coordination number": {"bar": "missed, with an error in a change of 13% (15% among films), against a bar of 10% and 69% for predicting no change", "least_change_taken_as_resolved": "17%"}}}, "known_limit": "In the comparison with measurements, five of nine films with much La or Zr had a calculated κ of 1.6 to 1.8 times the measured one, though two of LaLuO₃ had a third too little. So a rise in κ that comes from adding either may not be real.", "atoms_in_the_cell": {"O": 64, "Sc": 8, "Zr": 26}, "density_g_per_cm3": 5.208, "youngs_modulus_gpa": 122.589, "mean_coordination": 6.412, "mean_bond_length_angstrom": 2.129, "formation_energy_ev_per_atom": -3.694, "bulk_modulus_gpa": 106.762, "shear_modulus_gpa": 46.839, "failures": [], "structure_from_the_learned_potential": {"cubic_cell_side_angstrom": 10.633, "positions_angstrom": {"O": [[3.972, 8.287, 6.112], [6.482, 7.221, 9.392], [0.773, 5.209, 5.082], [4.852, 6.267, 2.744], [9.196, 6.398, 2.012], [8.592, 1.506, 3.82], [9.844, 7.211, 4.358], [5.238, 1.155, 4.993], [9.799, 0.756, 0.085], [1.492, 8.043, 10.625], [0.202, 8.798, 2.563], [9.726, 3.339, 9.327], [3.289, 4.348, 6.649], [2.682, 10.341, 0.677], [5.208, 9.337, 0.979], [1.093, 5.743, 2.166], [4.835, 1.307, 10.486], [1.111, 5.136, 10.076], [0.608, 0.883, 2.13], [6.33, 7.218, 6.312], [5.924, 3.243, 6.763], [0.376, 10.462, 4.818], [5.801, 0.858, 2.337], [8.038, 10.193, 2.057], [7.108, 1.324, 9.077], [2.901, 3.998, 4.171], [6.964, 4.267, 9.03], [8.355, 4.455, 3.993], [5.389, 3.456, 3.208], [3.292, 1.46, 2.616], [7.521, 9.613, 9.761], [2.846, 6.885, 4.344], [5.455, 9.311, 3.945], [1.122, 8.038, 6.2], [7.643, 2.162, 0.932], [8.57, 5.676, 6.985], [4.203, 1.333, 7.864], [2.342, 10.295, 7.379], [4.388, 3.888, 9.721], [9.594, 0.254, 7.564], [1.166, 4.909, 7.541], [9.55, 8.428, 0.419], [2.968, 3.846, 1.405], [8.349, 8.574, 7.486], [4.96, 5.796, 8.044], [3.695, 9.08, 9.182], [2.822, 1.872, 5.572], [0.972, 10.254, 9.36], [3.857, 6.359, 10.532], [0.059, 2.443, 6.989], [9.99, 3.563, 1.515], [5.643, 9.789, 7.284], [9.021, 5.832, 10.085], [6.738, 4.837, 1.094], [0.319, 2.563, 4.425], [2.766, 6.991, 8.049], [8.22, 9.291, 4.556], [2.859, 10.106, 4.357], [10.449, 7.275, 8.672], [1.716, 2.138, 9.661], [7.147, 7.073, 3.75], [5.597, 5.166, 5.069], [2.951, 8.453, 2.411], [7.686, 0.843, 5.985]], "Sc": [[8.313, 7.594, 5.718], [2.973, 5.04, 8.729], [1.231, 3.494, 0.535], [5.575, 2.548, 8.711], [1.719, 1.221, 3.856], [4.567, 2.535, 1.584], [8.283, 3.874, 0.043], [2.222, 6.322, 6.143]], "Zr": [[10.024, 5.158, 8.343], [5.65, 5.486, 10.144], [4.58, 3.153, 5.161], [1.498, 3.472, 5.942], [6.67, 5.08, 3.145], [1.461, 8.559, 8.189], [9.741, 1.152, 5.595], [10.485, 1.443, 8.894], [6.958, 0.256, 4.074], [3.963, 10.624, 6.201], [7.514, 10.496, 7.751], [8.785, 8.315, 2.757], [6.676, 0.301, 0.428], [4.882, 7.897, 7.869], [5.114, 7.408, 4.534], [0.59, 9.947, 0.766], [3.536, 8.249, 0.484], [4.123, 10.246, 2.585], [3.028, 5.363, 2.806], [9.34, 1.664, 1.991], [6.551, 5.13, 6.964], [3.064, 0.525, 9.347], [8.43, 7.869, 9.371], [10.088, 5.292, 3.555], [1.412, 8.647, 4.215], [0.092, 6.631, 0.531]]}}, "structure_relaxed_by_dft": {"cubic_cell_side_angstrom": 10.619, "positions_angstrom": {"O": [[3.938, 8.304, 6.089], [6.476, 7.21, 9.355], [0.715, 5.204, 5.147], [4.838, 6.316, 2.674], [9.186, 6.373, 2.022], [8.553, 1.53, 3.836], [9.815, 7.18, 4.345], [5.217, 1.204, 4.955], [9.804, 0.767, 0.092], [1.518, 8.026, 0.033], [0.212, 8.799, 2.573], [9.792, 3.327, 9.39], [3.281, 4.371, 6.587], [2.702, 10.315, 0.697], [5.226, 9.325, 0.992], [1.118, 5.766, 2.215], [4.845, 1.277, 10.447], [1.117, 5.13, 10.088], [0.622, 0.909, 2.121], [6.302, 7.207, 6.289], [5.884, 3.255, 6.731], [0.395, 10.466, 4.793], [5.799, 0.9, 2.33], [8.051, 10.211, 2.065], [7.142, 1.319, 9.065], [2.772, 3.912, 4.133], [6.996, 4.252, 9.003], [8.302, 4.474, 4.006], [5.225, 3.579, 3.111], [3.289, 1.5, 2.581], [7.52, 9.578, 9.759], [2.874, 6.799, 4.35], [5.436, 9.332, 3.972], [1.13, 8.039, 6.19], [7.646, 2.164, 0.939], [8.561, 5.677, 6.992], [4.239, 1.311, 7.848], [2.362, 10.288, 7.38], [4.43, 3.852, 9.742], [9.6, 0.205, 7.538], [1.196, 4.863, 7.588], [9.551, 8.407, 0.43], [2.892, 3.825, 1.34], [8.336, 8.536, 7.472], [4.957, 5.758, 8.039], [3.691, 9.038, 9.19], [2.804, 1.866, 5.604], [0.979, 10.222, 9.356], [3.854, 6.325, 10.513], [10.615, 2.445, 6.998], [9.962, 3.579, 1.565], [5.641, 9.759, 7.284], [9.023, 5.819, 10.086], [6.754, 4.842, 1.079], [0.279, 2.579, 4.428], [2.768, 6.959, 8.03], [8.232, 9.291, 4.555], [2.855, 10.153, 4.333], [10.461, 7.249, 8.67], [1.741, 2.119, 9.606], [7.117, 7.095, 3.727], [5.565, 5.18, 5.026], [2.963, 8.454, 2.463], [7.651, 0.832, 5.995]], "Sc": [[8.301, 7.577, 5.699], [2.972, 5.034, 8.77], [1.155, 3.428, 0.487], [5.603, 2.535, 8.674], [1.733, 1.289, 3.838], [4.528, 2.569, 1.483], [8.291, 3.866, 0.058], [2.186, 6.286, 6.139]], "Zr": [[10.021, 5.141, 8.344], [5.669, 5.48, 10.114], [4.525, 3.185, 5.12], [1.468, 3.455, 5.965], [6.643, 5.12, 3.117], [1.471, 8.54, 8.174], [9.711, 1.127, 5.585], [10.478, 1.41, 8.872], [6.937, 0.26, 4.077], [3.973, 0.012, 6.175], [7.512, 10.45, 7.75], [8.785, 8.293, 2.759], [6.692, 0.297, 0.433], [4.867, 7.877, 7.841], [5.063, 7.413, 4.502], [0.601, 9.93, 0.776], [3.559, 8.218, 0.527], [4.12, 10.28, 2.577], [3.05, 5.291, 2.777], [9.322, 1.652, 2.018], [6.543, 5.127, 6.931], [3.087, 0.5, 9.329], [8.436, 7.839, 9.362], [10.079, 5.233, 3.561], [1.441, 8.657, 4.207], [0.119, 6.614, 0.56]]}}, "run_times": ["melt and quench on the learned potential PET-MAD-S 1.6 (with VASP's single points, to correct its pressure), 6 runs (98 atoms): 5,290 to 10,098 s each on 4 vCPUs (AMD EPYC).", "r²SCAN+rVV10 relaxation in VASP, 6 runs (98 atoms): 336 to 1,782 s each on 16 vCPUs (AMD EPYC, Intel Xeon).", "r²SCAN response to a field in VASP, 4 runs (98 atoms): 948 to 4,786 s each on 16 vCPUs (AMD EPYC, Intel Xeon).", "r²SCAN+rVV10 force constants in VASP, 4 runs (98 atoms): 474 to 1,295 s each on 16 vCPUs (AMD EPYC, Intel Xeon).", "r²SCAN+rVV10 elastic constants in VASP, 6 runs (98 atoms): 671 to 2,297 s each on 16 vCPUs (AMD EPYC, Intel Xeon).", "HSE06 levels in VASP, 4 runs (98 atoms): 166 to 334 s each on 16 vCPUs (AMD EPYC, Intel Xeon).", "r²SCAN optical spectrum in VASP, 4 runs (98 atoms): 594 to 1,259 s each on 16 vCPUs (AMD EPYC, Intel Xeon)."]}